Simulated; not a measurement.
{"formula": "SrZnPF", "space_group": "P4/nmm", "property": "band gap", "method": {"name": "HSE06, without phonons or spin–orbit coupling, but for the values that name the coupling", "program": "dft", "known_error": "In our tests on 150 semiconductors to which it gave 1 to 4 eV, HSE06 missed the measured gap by 0.3 eV on average, and was up to about 1 eV too narrow in ionic ones."}, "values": {"band_gap_eV": 1.71, "gap_type": "direct", "valence_top_at": "Γ", "conduction_bottom_at": "Γ", "least_direct_gap_eV": 1.71, "band_gap_with_spin_orbit_eV": 1.7}, "structure": {"origin_choice": 2, "cell": {"a": 4.014, "c": 9.014}, "sites": [["Sr", "2c", 0.25, 0.25, 0.3411], ["Zn", "2a", 0.75, 0.25, 0], ["P", "2c", 0.25, 0.25, 0.8394], ["F", "2b", 0.75, 0.25, 0.5]], "relaxed_in": "r²SCAN", "starting_structure": "a measured one from the Crystallography Open Database"}, "ground_state": {"method": "r²SCAN", "program": "dft", "energy_above_hull_meV_per_atom": 0, "band_gap_eV": 1.18, "magnetic_order": "none"}, "notes_on_the_results": {"notes": ["The gap with spin–orbit coupling is HSE06's, less the 0.01 eV that the coupling takes from the gap in r²SCAN on this structure."]}, "run_times": {"this_property": ["HSE06 single point (8 atoms, 147 k-points): 14 s on 16 vCPUs (AMD EPYC).", "r²SCAN+SOC single point with band energies (8 atoms, 64 k-points, with a search for the band edges): 22 s on 16 vCPUs (AMD EPYC).", "Together these used 9.6 vCPU-minutes.", "Of these, the runs added for a study of the band edges with spin–orbit coupling used 5.9 vCPU-minutes."]}}